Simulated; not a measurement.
{"formula": "YAg2Zn3", "space_group": "P6/mmm", "property": "orbital make-up of the electronic states", "method": {"name": "r²SCAN, with Löwdin's projections of the states", "program": "our DFT code", "known_error": "In our tests on 61 crystals, our DFT code and VASP agreed within 0.05 eV on a centre and 1 point on a share nine times in ten, but another choice of orbitals often changes a share by 10 to 60% of itself, and typically moves a centre by 0.1 eV, or by 0.3 for an early metal's d and 0.7 for a metal's p."}, "notes": ["Our DFT code projects the states on free atoms' orbitals, made orthogonal by Löwdin's method, and our own script averages over energy, so counts and shares are approximate.", "A shell's centre is the mean energy of the middle 80% of its filled states, over all its element's atoms, and its marks are the means around their 10% and 90% points. Its count includes its share of the bonds, so a formally empty shell has one too.", "In our tests against measurement (in arXiv:1505.05245 and arXiv:2007.11150), r²SCAN put the d states of Zn and Cd 1.6 to 3.2 eV too high.", "Energies are from the Fermi level, and states are counted down to −12 eV, or −17 for Y 4d and Zn 3d. A shell may have gaps between its marks, so its centre is a mean and needn't be a level. Weight in a distant band can pull a mark far out, and the centre too.", "Densities of states are of both spins, and are converged to about 5%, except beside narrow peaks and in dips. Those at the Fermi level are averaged over about 0.1 eV, so beside a steep edge they take in its tail.", "The d shell of Y is wide enough to take in part of the neighbours' states, so its weight in the filled states and at the Fermi level can be too high."], "caution": "Some of these results are doubtful; see the notes after them.", "structure": {"cell": {"a": 5.294, "c": 4.429}, "sites": [["Y", "1a", 0, 0, 0], ["Ag", "2c", "1/3", "2/3", 0], ["Zn", "3g", 0.5, 0, 0.5]], "relaxed_in": "r²SCAN", "starting_structure": "a calculated one from the Alexandria database"}, "values": {"filled_shells": {"Y 4d": {"electrons_per_atom": 2.5, "centre_eV": -2.02, "lower_mark_eV": -6.4, "upper_mark_eV": -0.2}, "Ag 4d": {"electrons_per_atom": 9.8, "centre_eV": -5.46, "lower_mark_eV": -6.7, "upper_mark_eV": -4.5}, "Zn 3d": {"electrons_per_atom": 10.0, "centre_eV": -7.5, "lower_mark_eV": -8.0, "upper_mark_eV": -6.8}}, "states_at_the_fermi_level_per_eV_per_atom": 0.44, "mean_states_per_eV_per_atom_in_ranges_from_the_fermi_level": {"−1.5 to 0 eV": 0.41, "−0.3 to 0 eV": 0.48, "0 to 0.3 eV": 0.38, "0 to 1.5 eV": 0.32}, "shares_at_the_fermi_level_percent": {"Y 4d": 45, "Ag 4d": 4, "Zn 3d": 1, "the rest": 50}, "states_at_the_fermi_level_per_eV_per_atom_of_its_element": {"Y 4d": 1.2, "Ag 4d": 0.048, "Zn 3d": 0.008}}, "ground_state": {"method": "r²SCAN", "program": "our DFT code", "energy_above_hull_meV_per_atom": 14, "magnetic_order": "none"}, "notes_on_the_results": {"notes": ["Within 1.5 eV of the Fermi level the density of states, per eV and atom and averaged over about 0.1 eV, is highest (0.54) at −0.40 eV. It stays above half of that from −2.12 to +1.28 eV, which reaches beyond those 1.5 eV. Within 1.5 eV of the Fermi level it is lowest (0.22) at +1.40 eV.", "The rest of the states lies in shells that aren't named, such as most elements' outer s, or in no orbital, as between the atoms. At the Fermi level it is so large that the named shells are a poor description. Most metals' empty p shells aren't projected on, so their neighbours' counts and shares take in part of that weight."]}, "run_times": {"this_property": ["Our DFT code, r²SCAN single point with density of states (6 atoms, 8×8×8 k-mesh, 2,940-point k-mesh for the density of states): 21 s on 4 vCPUs (AMD EPYC)."]}}